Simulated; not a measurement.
{"formula": "GeTaF7", "space_group": "P2_1", "property": "refractive index and optical absorption", "method": {"name": "r²SCAN+rVV10 by independent particles, moved to HSE06's gap, without excitons, local fields, phonons or spin–orbit coupling", "program": "dft", "known_error": "In our tests on 54 crystals with direct gaps over 1.2 eV, it missed the refractive index measured below the gap by 3% on average, while Abbe numbers were about a quarter too high, and absorption near the edge was often only half the measured."}, "notes": ["Local fields would lower the index and the absorption most for light polarised perpendicular to its layers. In our tests on four layered semiconductors, that index less the one within the layers was 0.2 to 0.6 too high, so a large birefringence may be half the real one, and a small one many times too small or of the wrong sign.", "The onsets share the error of HSE06's gap. We have no test on such crystals, and in our tests on other compounds of early transition metals HSE06 was usually wider than the measured gap, mostly an edge of absorption, by 0.4 to 1.0 eV.", "Coordinates of k are in the reciprocal axes of the conventional cell.", "The remaining notes are on the crystal's structure and ground state.", "The gap of a halide in r²SCAN+rVV10 is typically 25 to 35% too narrow, by our tests."], "caution": "Some of these results are doubtful; see the notes after them.", "values": {"refractive_index_at_long_wavelengths": 1.68, "electronic_permittivity": 2.81, "refractive_index_at_589_nm": 1.7, "refractive_index_at_589_nm_by_polarisation": {"along c": 1.69, "along b": 1.7, "perpendicular to the bc plane": 1.71}, "birefringence_at_long_wavelengths": 0.016, "birefringence_at_589_nm": 0.015, "abbe_number": 43, "onset_of_direct_absorption_at_1_per_μm_eV": 5.88, "onset_above_band_gap_eV": 0.11, "onset_of_direct_absorption_at_10_per_μm_eV": 5.94, "direct_absorption_at_589_nm_per_μm": 0, "efficiency_of_an_ideal_solar_cell_0.5_μm_thick_by_direct_absorption_percent": 0.0}, "structure": {"cell": {"a": 4.871, "b": 7.359, "c": 6.556, "beta": 93.13}, "sites": [["Ge", "2a", 0.0981, 0, 0.1735], ["Ta", "2a", 0.4568, 0.4606, 0.2991], ["F", "2a", 0.1553, 0.4478, 0.4634], ["F", "2a", 0.1969, 0.6088, 0.137], ["F", "2a", 0.2188, 0.2554, 0.1529], ["F", "2a", 0.306, 0.7593, 0.6815], ["F", "2a", 0.3282, 0.1691, 0.6996], ["F", "2a", 0.3783, 0.9759, 0.403], ["F", "2a", 0.3959, 0.9479, -0.0052]], "relaxed_in": "r²SCAN+rVV10", "starting_structure": "a guess, made by putting other elements into another crystal's structure, and relaxing or resizing it with learned potentials"}, "ground_state": {"method": "r²SCAN+rVV10", "program": "dft", "energy_above_hull_meV_per_atom": 0, "magnetic_order": "none"}, "notes_on_the_results": {"notes": ["Every transition is moved up by 1.01 eV, which makes the least direct gap 5.88 eV, as in HSE06. The band gap in HSE06 is 5.77 eV, and without phonons nothing is absorbed between the two.", "The transition across r²SCAN+rVV10's least direct gap, at a point near k = (0.18, 0.09, −0.34), is weak: its Kane energy 2|p|²/m is 0.20 eV, as a mean over polarisations. The first transition at that point whose mean Kane energy is 1 eV or more lies 1.30 eV higher. But absorption is strong just above that gap, so the transition across the least direct gap doesn't describe the edge.", "The polarisations' onsets lie close together: their spread, from where one reaches 1 per μm to where all do, is 0.01 eV.", "Up to 13 eV, the mean ε₂, smoothed, has peaks of 1.7 at 6.2 eV, 3.8 at 7.2 eV and 3.7 at 8.5 eV.", "Spin–orbit coupling, which is left out, narrows the least direct gap by 0.07 eV, and may move the onsets by as much."]}, "run_times": {"this_property": ["HSE06 single point with band energies (18 atoms, 24 k-points, bands at 7 k-points): 36 s on 16 vCPUs (AMD EPYC).", "r²SCAN+rVV10 single point with independent-particle optics, 2 runs (18 atoms, 72 k-points): 48 s (1 k-point for the optics, 44 empty bands) and 7.5 min (62 empty bands) on 4 vCPUs (AMD EPYC).", "Together these used 43 vCPU-minutes."]}}